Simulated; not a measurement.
{"formula": "C14H8O4", "space_group": "P2_1/c", "property": "relaxed structure and formation energy", "method": {"name": "r²SCAN+rVV10", "program": "dft", "known_error": "On molecular and organic crystals with hydrogen in our tests, none with a Hubbard U, it put 14 formation energies 0.1 eV per atom below their measured enthalpies, and made volumes 5% too small, on average. Its competing phases and elements may have used any of our builds. Put on one zero, their energies agreed within 0.13 meV per atom in nine of ten, but about one magnetic run in fifty ended in another state."}, "notes": ["The hull is built from a list of measured and predicted phases of these elements, in the same method. Most of those were relaxed by a learned potential and then loosely by DFT, which in a few left the potential's cell as it was.", "The formation energy leaves out zero-point energy, which matters with so much hydrogen.", "The cohesive energy is relative to free atoms, and not to free molecules.", "An organic compound can lie far above the hull and still keep, since its bonds change only over high barriers.", "The groups are judged by their atoms' distances, and leave out bonds to metals.", "A label such as C1 counts that element's sites, in the structure's order.", "The formation energy is relative to graphite, H₂ molecules and O₂ molecules.", "Our list of phases has no other structure of this formula, so none was compared."], "caution": "Some of these results are doubtful; see the notes after them.", "structure": {"cell": {"a": 6.067, "b": 5.144, "c": 15.297, "beta": 94.09}, "sites": [["C", "4e", 0.0009, 0.1376, 0.1396], ["C", "4e", 0.0015, 0.6828, 0.9281], ["C", "4e", 0.1663, 0.6439, 0.3024], ["C", "4e", 0.1704, 0.0051, 0.4389], ["C", "4e", 0.1748, 0.1917, 0.5104], ["C", "4e", 0.3343, 0.6745, 0.8117], ["C", "4e", 0.3389, 0.0077, 0.3797], ["H", "4e", 0.1326, -0.0048, 0.1461], ["H", "4e", 0.1642, 0.5058, 0.2487], ["H", "4e", 0.4633, 0.6693, 0.7662], ["H", "4e", 0.4812, 0.2049, 0.9366], ["O", "4e", 0.3238, 0.1434, 0.0197], ["O", "4e", 0.4951, 0.6784, 0.1139]], "relaxed_in": "r²SCAN+rVV10", "before_relaxation": {"source": "a measured one from the Crystallography Open Database", "space_group": "P2_1/c", "cell": {"a": 6.009, "b": 5.307, "c": 15.754, "beta": 93.67}, "sites": [["C", "4e", 0.0003, 0.1622, 0.1389], ["C", "4e", 0.0033, 0.6709, 0.9278], ["C", "4e", 0.1656, 0.6774, 0.303], ["C", "4e", 0.1703, 0.0143, 0.4385], ["C", "4e", 0.1732, 0.1902, 0.51], ["C", "4e", 0.3307, 0.6459, 0.8125], ["C", "4e", 0.3364, 0.025, 0.3795], ["H", "4e", 0.108, 0.043, 0.142], ["H", "4e", 0.159, 0.568, 0.26], ["H", "4e", 0.447, 0.633, 0.774], ["H", "4e", 0.488, 0.204, 0.932], ["O", "4e", 0.317, 0.1459, 0.0193], ["O", "4e", 0.4963, 0.6928, 0.1153]]}}, "values": {"formation_energy_eV_per_atom": -0.275, "energy_above_hull_meV_per_atom": 218, "cohesive_energy_eV_per_atom": 5.58, "band_gap_eV": 1.74, "gap_is_direct": false, "least_direct_gap_eV": 1.8, "density_g_per_cm3": 1.68, "volume_Å3_per_atom": 9.16, "magnetic_order": "none", "covalent_groups_of_non_metals_per_formula_unit": {"C14H8O4": 1}, "dimensions_of_bonding": 0, "is_polar": false, "nearest_neighbours_Å": {"H–O": 1.0, "C–H": 1.08, "C–O": 1.24, "C–C": 1.38}, "neighbours": {"C1, C3 and C6": "1 H at 1.08 Å and 2 C at 1.38 to 1.40 Å (C–C–C 119 to 121°)", "C2 and C4": "3 C at 1.39 to 1.47 Å", "C5 and C7": "1 O at 1.24 to 1.33 Å and 2 C at 1.40 to 1.47 Å", "H1, H2 and H3": "1 C at 1.08 Å", "H4": "1 O at 1.00 Å, facing 1 O at 1.67 Å (O–H···O 145°)", "O1": "1 C at 1.24 Å", "O2": "1 H at 1.00 Å and 1 C at 1.33 Å"}, "lowest_mixture_of_other_formulas": [{"formula": "C", "share_of_atoms": 0.538}, {"formula": "H2O", "space_group": "R-3", "share_of_atoms": 0.462, "formation_energy_eV_per_atom": -1.067, "structure_is_from": "the Materials Project"}], "energy_above_that_mixture_meV_per_atom": 218}, "measured": ["Measured at an unlisted temperature: a = 6.009 Å, b = 5.307 Å, c = 15.754 Å and β = 93.67° (Marasinghe and Gillispie, Acta Crystallographica C, 1993; COD 2002075). The relaxed volume is 5.0% smaller. In the measured cell, the relaxed fractional coordinates put every atom but H within 0.18 Å of its measured place, and every H within 0.38 Å. A measured place of H is often rough, above all where it was found with X-rays, which hardly see H and put it too near the atom that it is bonded to."], "notes_on_the_results": {"notes": ["DFT reaches this structure both by itself and after a learned potential has taken the relaxation's first steps. No distortion of lower symmetry was looked for, except any that an order of spins or orbitals brings, so the crystal may be unstable against one.", "Its volume ends 5% smaller than in the measured structure from which it began. The calculation leaves out thermal and zero-point expansion.", "The strongest bonds, judged by their lengths, form separate C₁₄H₈O₄ groups, and the shortest contact between those is H–O at 2.22 Å. Between atoms other than H it is O–O at 2.70 Å.", "No moments survive from a start with parallel spins.", "The band gap is indirect, from a point near k = (0.37, 0.42, 0.25) to a point near k = (0, 0.44, 0). The least direct gap lies at a point near k = (0, 0.44, 0). Here k is in the reciprocal axes of the conventional cell.", "In our tests on crystals of molecules, so narrow a gap in r²SCAN+rVV10 was typically 25 to 40% narrower than HSE06's, which may itself be too narrow."]}, "run_times": {"relaxation_and_ground_state": ["The learned potential PET-MAD, first guess at the structure, which DFT may not use (52 atoms): 29 s on 4 vCPUs (AMD EPYC).", "r²SCAN+rVV10 single point, 2 runs (52 atoms, 18 k-points, spin-polarised): 10 to 11 s each on 16 vCPUs (AMD EPYC).", "r²SCAN+rVV10 relaxation, 5 runs (52 atoms): from 5 s (12 k-points, 3 steps) to 35 s (18 k-points, 18 steps) on 16 vCPUs (AMD EPYC), summing to 81 s.", "r²SCAN+rVV10 single point with band energies, 3 runs (52 atoms, 24 k-points): from 9 s (bands at 21 k-points) to 14 s (bands at 56 k-points) on 16 vCPUs (AMD EPYC), summing to 32 s.", "Together these used 38 vCPU-minutes."]}}